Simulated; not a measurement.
{"formula": "CsAuAl2Br8", "space_group": "R-3", "property": "refractive index and optical absorption", "method": {"name": "r²SCAN+rVV10 by independent particles, moved to HSE06's gap, without excitons, local fields, phonons or spin–orbit coupling", "program": "dft", "known_error": "In our tests on 54 crystals with direct gaps over 1.2 eV, it missed the refractive index measured below the gap by 3% on average, while Abbe numbers were about a quarter too high, and absorption near the edge was often only half the measured."}, "notes": ["If p, d or f levels of Au form a band edge, spin–orbit coupling mixes them, which can brighten a weak or forbidden transition, though not one that parity forbids, and can shrink the spread between polarisations.", "The onsets share the error of HSE06's gap. In our tests on 150 semiconductors to which it gave 1 to 4 eV, HSE06 missed the measured gap by 0.3 eV on average, and was up to about 1 eV too narrow in ionic ones.", "The remaining notes are on the crystal's structure and ground state.", "In our tests on compounds of Rh, Ir, Pd, Pt or Au with oxygen or a halogen, the gap in r²SCAN+rVV10 was typically 30 to 50% narrower than HSE06's, which may itself be too wide.", "With spin–orbit coupling a gap in r²SCAN+rVV10 is usually too narrow, so it needn't be nearer the real one than the gap without."], "caution": "Some of these results are doubtful; see the notes after them.", "values": {"refractive_index_at_long_wavelengths": 1.87, "electronic_permittivity": 3.5, "refractive_index_at_589_nm": 1.91, "refractive_index_at_589_nm_by_polarisation": {"across c": 1.92, "along c": 1.91}, "birefringence_at_long_wavelengths": 0.008, "birefringence_at_589_nm": 0.009, "abbe_number": 28, "onset_of_direct_absorption_at_1_per_μm_eV": 3.72, "onset_above_band_gap_eV": 0.43, "onset_of_direct_absorption_at_10_per_μm_eV": 4.94, "direct_absorption_at_589_nm_per_μm": 0, "efficiency_of_an_ideal_solar_cell_0.5_μm_thick_by_direct_absorption_percent": 0.4}, "structure": {"cell": {"a": 6.714, "c": 28.776}, "sites": [["Cs", "3a", 0, 0, 0], ["Au", "3b", 0, 0, 0.5], ["Al", "6c", 0, 0, 0.2495], ["Br", "6c", 0, 0, 0.3297], ["Br", "18f", 0.0144, 0.335, 0.7756]], "relaxed_in": "r²SCAN+rVV10", "starting_structure": "a calculated one from the Alexandria database"}, "ground_state": {"method": "r²SCAN+rVV10", "program": "dft", "energy_above_hull_meV_per_atom": 54, "magnetic_order": "none"}, "notes_on_the_results": {"notes": ["Every transition is moved up by 0.89 eV, which makes the least direct gap 3.46 eV, as in HSE06. The band gap in HSE06 is 3.29 eV, and without phonons nothing is absorbed between the two.", "The transition across r²SCAN+rVV10's least direct gap, at Γ, is forbidden or nearly so: its Kane energy 2|p|²/m is under 0.01 eV. The first transition at that point whose mean Kane energy is 1 eV or more lies 1.27 eV higher.", "Some polarisation reaches 1 per μm at 3.71 eV, but from 3.88 to 4.61 eV none does, and only at 4.67 eV do they all. By axis, it is first reached at 3.71 eV across c and 4.67 eV along c. In between, the strongest absorption falls back to 0.00 per μm, at 4.17 eV.", "Up to 10 eV, the mean ε₂, smoothed by 0.1 eV, has peaks of 3.2 at 5.8 eV and 5.5 at 9.7 eV.", "Spin–orbit coupling, which is left out, narrows the least direct gap by 0.16 eV, and may move the onsets by as much.", "A weaker band lies below the main absorption, and the onset at 1 per μm may be either's."]}, "run_times": {"this_property": ["HSE06 single point with band energies (12 atoms, 32 k-points, bands at 2 k-points): 12 s on 16 vCPUs (AMD EPYC).", "r²SCAN+rVV10 single point with independent-particle optics (12 atoms, 49 k-points, 111 bands, k·p interpolation between the k-points): 20 s on 4 vCPUs (AMD EPYC).", "r²SCAN+rVV10 single point with independent-particle optics (12 atoms, 49 k-points, 1 k-point for the optics, 28 empty bands): 16 s on 4 vCPUs (AMD EPYC).", "Together these used 5.6 vCPU-minutes."]}}